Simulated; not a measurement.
{"step": "Ru(Me-amd)2(CO)2* → Ru(Me-amd)(CO)2* + Me-amd*", "covered_by": "CO*, 9 in the cell, or 5.7 a nm²", "abbreviations": {"Me-amd": "N,N'-dimethylacetamidinate, C4H9N2"}, "face": "Ru(0001)", "about": "Part of a network of reactions for the thermal atomic layer deposition of Ru on itself. The slab was cut from the crystal at rev-vdW-DF2's lattice (a = 2.711, c = 4.276 Å), and is 6.4 Å thick, with its lowest 50% of atoms held. In rev-vdW-DF2's tests of this slab with Cl, CO and an adatom, a finer k-mesh than the energies' moved an energy of adsorption by up to 0.01 eV (0.5%), a wider cell (where the site was the same) by 0.01 eV (0.6%), and more held layers by 0.07 eV (3.3%), where the percentages are of those energies' mean size.", "method": "Plane-wave PAW DFT in our DFT code. rev-vdW-DF2 made the structures and vibrations, from starts that learned potentials proposed, and r²SCAN+rVV10, optB88-vdW and RPBE are single points on those structures. optB88-vdW is close kin to rev-vdW-DF2, so their agreement shows little. RPBE has no dispersion, so it binds large fragments too weakly, to the slab and to each other. A star marks what is adsorbed. Energies are electronic, with no zero-point energy unless they say so. PET-MAD ran with D3 dispersion. The slab is Ru100, with its lowest 50 atoms held, in a cell of 1.59 nm² by 27.5 Å, with a dipole correction. Its k-mesh is 2×2 shifted for structures and 3×3 shifted for energies, which are extrapolated from a Gaussian smearing of 0.2 eV. Each energy had a search for lower electronic states. rev-vdW-DF2's also tested for a magnet, and the other methods have spin only where it found one. In a bond or a structure the slab's atoms are marked (s) and the layer's (l), and z is from the slab's highest atom under the layer alone. Atoms count as bonded within 1.22 times the sum of their covalent radii plus 0.1 Å, and hollows of different stacking aren't told apart. Wavenumbers are with the slab held still, so by the reduced mass the stretch of a bond to one of its atoms is too low, by up to about half where that atom is much the lighter. The layer is held still too, so the stretch of a heavy atom's bond to one of its light atoms can be several times too low. The layer's copies are spectators, and whatever the equation names is added to them. Every structure has that same count, which stay whole on the slab but are arranged anew, and its energy is taken against the layer alone, as its own search arranged it, which needn't be the lowest way. What is added can squeeze the spectators into the rest of a small cell, which can cost more than on a wide face at this coverage. Only a metal atom that is added, bare or in a complex, may bond to spectators, and not if one of its ligands is their like. Any other bond to one counts as another species, and so as another step. Whether such a layer would form, or last at a process's temperature, isn't tested here. Each reactant and product is at its lowest found, in a cell of its own with the whole layer. But Ru(Me-amd)2(CO)2* was sought by landing the free molecule, so a lower form may lie behind a barrier. A path may pass through such a form, and the values still count from the given one.", "the_layer_alone_in_rev-vdW-DF2": {"copies_by_their_bonds": {"C to 1 Ru": 8, "C to 3 Ru": 1}}, "search": "The learned potential PET-MAD began 32 scans, tried tops in 160 further arrangements of the spectators, and refined the lowest. A further search put DFT's top on the clean face among the spectators. Another search began from a low pose of Ru(Me-amd)2(CO)2* that DFT had relaxed. DFT tried only the lowest few paths, and a lower one may exist. Moves between sites, of the spectators too, are taken to be faster than the step.", "known_errors": ["Against 15 barriers of small molecules on Ru, Rh, Ir and NiAl, derived from measurements (three are those of functionals that match molecular beams, one of them RPBE), the mean absolute error was 0.41 eV (46% of the mean size) in rev-vdW-DF2, 0.50 (55%) in r²SCAN+rVV10, 0.35 (39%) in optB88-vdW and 0.16 (18%) in RPBE. On average rev-vdW-DF2 put the 7 from the gas 0.56 eV (77%) too low, the 5 splittings on the surface 0.29 eV (31%) too low and the 3 recombinations 0.28 eV (22%) too high. In rev-vdW-DF2, 29 differences between them of over 0.2 eV (0.87 on average) were 58% off, and 86% had the right sign. So rev-vdW-DF2 missed our pass mark (0.2 eV and 25%, with differences under 50% off and 85% right in sign). RPBE met it. Trends between faces are barely tested. No measured case had a halogen, a precursor or a large ligand, or was on Mo or a silicide.", "In all 26 whole reactions that were checked against tabulated enthalpies (of metal halides, carbonyls and RuO₄), all four methods put the way from the gaseous precursor to the film too far uphill, by a mean 1.6 to 1.9 eV a molecule (47% to 57% of the mean size). Their spread doesn't show this error, and how it's shared among the steps is unknown.", "That check is of clean faces. Among spectators only two values were checked, water's binding among O on Ru and CO's barrier to burning among O on Rh (with 0.44 of a layer, against the measured 0.5), and the mean absolute error was 0.18 eV (20% of the mean size) in rev-vdW-DF2, 0.33 (37%) in r²SCAN+rVV10, 0.18 (21%) in optB88-vdW and 0.27 (30%) in RPBE. These are too few for a pass.", "A lower arrangement may exist. A fragment that is no step's reactant has seldom had such a start.", "Of 161 random states and tops on covered faces, a search twice as long from another seed found one lower by over 0.1 eV for 29 (18%), by 1.12 eV at most, and only a higher one for 25. It found one for 1 of the 2 that had none.", "In 14 random cases with no spin in the narrower cells, VASP's r²SCAN+rVV10 gave the saddles' heights over their two ends within 0.008 eV of this program's on average (1.0% of their mean size), and 0.04 eV at worst."], "outcome": "The top is a saddle that was converged on DFT's forces, with a negative curvature along its mode. DFT relaxations from its two sides gave the structures before and after it. Those could stop at 0.05 eV/Å, so either may be a shelf and no true minimum.", "top_above_the_reactants_eV": {"covered": {"rev-vdW-DF2": 0.25, "r²SCAN+rVV10": 0.28, "optB88-vdW": 0.24, "RPBE": 0.21, "range": "0.07 eV, 29% of their mean size (0.04 eV without RPBE)"}, "clean": {"rev-vdW-DF2": 0.33, "r²SCAN+rVV10": 0.4, "optB88-vdW": 0.22, "RPBE": -0.04}}, "top_above_the_free_molecule_eV": {"covered": {"rev-vdW-DF2": -4.3, "r²SCAN+rVV10": -4.99, "optB88-vdW": -4.04, "RPBE": 1.47, "range": "6.46 eV, 175% of their mean size (0.95 eV without RPBE)", "signs": "differ, but only by RPBE's"}, "clean": {"rev-vdW-DF2": -4.39, "r²SCAN+rVV10": -5.13, "optB88-vdW": -4.39, "RPBE": -0.83}}, "rise_of_the_top_from_the_clean_face_eV": {"rev-vdW-DF2": 0.09, "r²SCAN+rVV10": 0.14, "optB88-vdW": 0.35, "RPBE": 2.3, "range": "2.21 eV, 307% of their mean size (0.26 eV without RPBE)", "signs": "agree"}, "entrance": "PET-MAD pressed the molecule through the layer onto the slab and lifted it off in several ways, and DFT relaxed only the highest point of the lowest one or two, with the height of its centre held and springs that keep its bonds from stretching far, which can raise it. A point whose layer then moved by over 0.8 Å is passed over, so the easiest way in may be lower. It lay 3.2 Å from the slab, and at -0.77 eV against the free molecule in rev-vdW-DF2. So no clear barrier over the gas was seen, but the potential may hide one further in. The layer moved by up to 0.7 Å in that relaxation, so a point further in may lie higher.", "rates": {"about": "By transition-state theory, at kT/h over the highest in free energy of the top and the two sides, with no tunnelling, diffusion or count of equivalent paths. Where two fragments meet, a constant is per site, and is to be multiplied by both coverages. The adsorbate's atoms vibrate harmonically on a rigid slab, with imaginary modes and those under 50 cm⁻¹ raised to that, which understates the entropy of what is loosely bound. They leave out the layer's own vibrations and the entropy of its arrangements. The products apart have no energy here, so no rise to them is counted.", "°C": [200, 300, 400], "forward": {"rev-vdW-DF2_zero_point_change_to_the_top_eV": -0.04, "rev-vdW-DF2_prefactor_over_the_top_at_300_°C_per_s": "7.4e+12", "log10_rate_constant_per_s": {"rev-vdW-DF2": [10.6, 11.0, 11.3], "r²SCAN+rVV10": [10.3, 10.8, 11.1], "optB88-vdW": [10.7, 11.1, 11.4], "RPBE": [11.1, 11.4, 11.7], "range": [0.8, 0.6, 0.6], "range_without_RPBE": [0.4, 0.3, 0.3]}}, "from_the_gas": {"about": "Of an ideal gas that is trapped at every collision, and then either leaves or takes this step, on 15 sites a nm². It assumes a free way to where the path begins, which may be a ready hole in the layer, so the real chance may be orders of magnitude lower.", "collisions_per_site_and_s_at_10_Pa": [4500.0, 4100.0, 3700.0], "log10_chance_per_collision_if_the_way_in_is_free": {"rev-vdW-DF2": [0.0, 0.0, 0.0], "r²SCAN+rVV10": [0.0, 0.0, 0.0], "optB88-vdW": [0.0, 0.0, 0.0], "RPBE": [-28.8, -25.9, -23.9], "range": [28.8, 25.9, 23.9], "range_without_RPBE": [0.0, 0.0, 0.0]}}}, "in_rev-vdW-DF2": {"apart": {"Ru(Me-amd)2(CO)2*": "Ru to 2 Ru; N to 1 Ru (×3); H to 1 Ru; N to 2 Ru; C to 1 Ru"}, "along_the_path": {"before": {"eV_against_the_top_on_the_structures_mesh": -0.26, "parting_Ru1–N27_Å": 2.2, "bonded": "Ru to 2 Ru; N to 1 Ru (×3); H to 1 Ru; N to 2 Ru; C to 1 Ru"}, "top": {"eV_against_the_top_on_the_structures_mesh": 0.0, "parting_Ru1–N27_Å": 2.91, "bonded": "Ru to 3 Ru; N to 1 Ru (×3); H to 1 Ru; N to 2 Ru; C to 1 Ru; O to 1 Ru"}, "after": {"eV_against_the_top_on_the_structures_mesh": -0.21, "parting_Ru1–N27_Å": 3.68, "bonded": "Ru to 3 Ru; N to 1 Ru (×3); N to 2 Ru; C to 2 Ru; O to 1 Ru"}}, "at_the_top": {"bonds_to_the_slab_Å": {"Ru1–Ru(s)": [2.68, 2.83, 2.9], "N6–Ru(s)": [2.12], "N12–Ru(s)": [2.16], "H18–Ru(s)": [2.01], "N21–Ru(s)": [2.22, 2.23], "N27–Ru(s)": [2.08], "C34–Ru(s)": [2.03], "O35–Ru(s)": [2.39]}, "own_bonds_Å": {"C2–N6": 1.47, "N6–C7": 1.32, "C7–C8": 1.51, "Ru1–N12": 2.08, "C7–N12": 1.42, "N12–C13": 1.49, "C17–N21": 1.47, "N21–C22": 1.4, "C22–C23": 1.5, "C22–N27": 1.33, "N27–C28": 1.47, "Ru1–C32": 1.88, "C32–O33": 1.16, "Ru1–C34": 1.95, "C34–O35": 1.22}, "bader_charge_e": -0.52, "bader_charges_e": {"Ru1": 0.64, "C2": 0.3, "N6": -1.08, "C7": 0.89, "C8": 0.02, "N12": -0.98, "C13": 0.28, "C17": 0.31, "N21": -1.02, "C22": 0.87, "C23": 0.02, "N27": -1.08, "C28": 0.31, "C32": 0.85, "O33": -1.11, "C34": 0.59, "O35": -1.08}, "work_function_eV": {"the_layer_alone": 6.2, "with_it": 5.12}, "wavenumbers_cm-1": "78i 55 62 97 98 105 120 125 129 141 144 162 180 191 193 207 221 226 233 234 239 242 265 281 294 323 331 352 361 368 398 407 440 447 452 461 464 479 487 520 530 548 574 605 608 777 780 936 938 985 988 999 1014 1050 1056 1059 1064 1065 1089 1090 1106 1108 1126 1237 1259 1334 1348 1354 1365 1366 1378 1395 1400 1406 1409 1411 1421 1424 1425 1430 1447 1449 1457 1473 1486 1551 1924 2698 2914 2915 2927 2941 2952 2976 2978 2988 2991 3000 3012 3025 3038 3046 3048 3083 3089", "to_the_nearest_spectators_Å": ["H20–O(l) 2.11", "H5–O(l) 2.27", "H16–O(l) 2.44"], "structure_Å": "Ru1 0.00 0.00 2.20; C2 -4.04 2.05 2.82; H3 -4.87 1.74 2.17; H4 -4.08 1.42 3.72; H5 -4.21 3.10 3.12; N6 -2.77 1.93 2.08; C7 -1.67 2.05 2.79; C8 -1.72 2.34 4.27; H9 -0.74 2.27 4.74; H10 -2.12 3.36 4.42; H11 -2.40 1.65 4.78; N12 -0.41 2.04 2.15; C13 0.58 2.95 2.80; H14 1.40 3.12 2.10; H15 1.02 2.50 3.70; H16 0.10 3.91 3.05; C17 -3.44 -1.01 2.49; H18 -4.09 -0.39 1.83; H19 -3.04 -0.30 3.22; H20 -4.09 -1.75 2.98; N21 -2.34 -1.64 1.74; C22 -1.41 -2.29 2.57; C23 -1.76 -2.60 4.00; H24 -2.38 -3.51 4.01; H25 -0.87 -2.77 4.60; H26 -2.34 -1.80 4.48; N27 -0.37 -2.87 1.99; C28 0.50 -3.72 2.82; H29 1.04 -3.13 3.57; H30 1.25 -4.20 2.18; H31 -0.09 -4.52 3.31; C32 0.31 -0.20 4.04; O33 0.54 -0.35 5.17; C34 1.88 -0.23 1.73; O35 3.02 -0.35 2.16; Ru(s) -1.60 -0.58 -0.06; Ru(s) -0.24 1.87 0.00; Ru(s) 1.17 -0.55 -0.14; Ru(s) -2.93 1.83 -0.03; Ru(s) -4.29 -0.49 -0.17; Ru(s) -2.91 -2.82 -0.06; Ru(s) -0.21 -2.90 -0.08; Ru(s) 3.80 -0.53 -0.10; O(l) -4.52 -3.80 2.69; O(l) -2.97 4.92 2.55; O(l) -0.30 6.31 3.01"}}, "notes": ["Where a top lies below the reactants or the products, the barrier is only the rise to the higher of those.", "In RPBE the reactant lies above the free molecule at this structure, so barriers and rates from that state mean little there."], "run_times": ["a search for a fragment's layers with the learned potential PET-MAD (162 atoms): 6,387 s on 16 vCPUs (Intel Xeon).", "anneals by molecular dynamics, and relaxations with a learned potential, and not DFT (118 atoms): 121 s on one shared H100.", "relaxations with a learned potential, and not DFT (118 atoms): 3 s on one shared H100.", "rev-vdW-DF2 relaxation of a slab in our DFT code, 4 runs (118 atoms): 277 to 931 s each on 16 vCPUs (AMD EPYC, Intel Xeon).", "rev-vdW-DF2 single point on a slab in our DFT code, with a search for lower electronic states, 3 runs (118 atoms): 133 to 1,641 s each on 16 vCPUs (AMD EPYC, Intel Xeon).", "a search for a fragment's poses with the learned potential PET-MAD (135 atoms): 962 s on 16 vCPUs (AMD EPYC).", "a search for a step's saddles with the learned potential PET-MAD, 5 runs (135 to 153 atoms): 1,745 to 9,198 s each on 16 vCPUs (AMD EPYC, Intel Xeon).", "a search for a fragment's poses among spectators with the learned potential PET-MAD (153 atoms): 1,670 s on 16 vCPUs (AMD EPYC).", "rev-vdW-DF2 search for a saddle and its ends in our DFT code, with the learned potential PET-MAD choosing the steps, 3 runs (153 atoms): 4,451 to 12,810 s each on 16 vCPUs (AMD EPYC, Intel Xeon).", "r²SCAN+rVV10 single point on a slab in our DFT code, with a search for lower electronic states, 2 runs (118 to 153 atoms): 658 to 945 s each on 16 vCPUs (Intel Xeon).", "optB88-vdW single point on a slab in our DFT code, with a search for lower electronic states, 2 runs (118 to 153 atoms): 261 to 309 s each on 16 vCPUs (Intel Xeon).", "RPBE single point on a slab in our DFT code, with a search for lower electronic states, 2 runs (118 to 153 atoms): 111 to 175 s each on 16 vCPUs (AMD EPYC, Intel Xeon).", "a run of our DFT code that needed more memory (153 atoms): 1,252 s on 16 vCPUs (Intel Xeon).", "rev-vdW-DF2 single point on a slab in our DFT code, with a search for lower electronic states (153 atoms): 861 s on 32 vCPUs (Intel Xeon).", "rev-vdW-DF2 force constants of an adsorbate by finite differences in our DFT code, 6 runs (153 atoms): 1,672 to 5,497 s each on 16 vCPUs (Intel Xeon)."]}